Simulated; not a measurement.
{"formula": "YCu3Al2", "space_group": "P6/mmm", "property": "relaxed structure and formation energy", "method": {"name": "r²SCAN", "program": "dft", "known_error": "On alloys and other crystals with few anions or none in our tests, it missed measured formation enthalpies by 0.05 eV per atom and volumes by 1.5% on average. Its competing phases and elements may have used any of our builds. Put on one zero, their energies agreed within 0.13 meV per atom in nine of ten, but about one magnetic run in fifty ended in another state."}, "notes": ["A learned potential took the relaxation's first steps, and DFT finished it. No distortion of lower symmetry was looked for, except any that an order of spins or orbitals brings, so the crystal may be unstable against one.", "The hull is built from a list of measured and predicted phases of these elements, in the same method. Most of those were relaxed by a learned potential and then loosely by DFT, which in a few left the potential's cell as it was.", "In our tests the cohesive energies of 22 transition metals missed by 0.4 eV per atom on average, and a compound carries its elements' errors in proportion.", "The states at the Fermi level are averaged over about 0.1 eV.", "The formation energy is relative to hcp Y (ferromagnetic in r²SCAN, unlike the real metal; the moments lower that metal by about 40 meV per Y atom), fcc Cu and fcc Al."], "structure": {"cell": {"a": 5.261, "c": 3.934}, "sites": [["Y", "1a", 0, 0, 0], ["Cu", "3g", 0.5, 0, 0.5], ["Al", "2c", "1/3", "2/3", 0]], "relaxed_in": "r²SCAN", "before_relaxation": {"source": "a calculated one from the Open Quantum Materials Database", "space_group": "P6/mmm", "cell": {"a": 5.259, "c": 3.987}, "sites": [["Y", "1a", 0, 0, 0], ["Cu", "3g", 0.5, 0, 0.5], ["Al", "2c", "1/3", "2/3", 0]]}}, "values": {"formation_energy_eV_per_atom": -0.384, "energy_above_hull_meV_per_atom": 62, "cohesive_energy_eV_per_atom": 4.21, "band_gap_eV": 0.0, "states_at_fermi_level_per_eV_per_atom": 0.43, "unenhanced_sommerfeld_coefficient_mJ_per_K2_per_mol_of_atoms": 1.01, "density_g_per_cm3": 5.87, "volume_Å3_per_atom": 15.71, "magnetic_order": "none", "dimensions_of_bonding": 3, "is_polar": false, "nearest_neighbours_Å": {"Cu–Al": 2.48, "Y–Al": 3.04}, "neighbours": {"Y": "6 Al at 3.04 Å, 12 Cu at 3.28 Å and 2 Y at 3.93 Å", "Cu": "4 Al at 2.48 Å, 4 Cu at 2.63 Å and 4 Y at 3.28 Å [icosahedron]", "Al": "6 Cu at 2.48 Å, 3 Y at 3.04 Å and 3 Al at 3.04 Å"}, "lowest_mixture_of_other_formulas": [{"formula": "Y2Cu5Al5", "space_group": "Pmmm", "share_of_atoms": 0.5, "formation_energy_eV_per_atom": -0.481, "structure_is_from": "Alexandria"}, {"formula": "Y2Cu7Al3", "space_group": "P2/m", "share_of_atoms": 0.5, "formation_energy_eV_per_atom": -0.389, "structure_is_by_analogy": true}], "energy_above_that_mixture_meV_per_atom": 51}, "notes_on_the_results": {"notes": ["The crystal lies 62 meV per atom above another structure of this formula, one built by analogy with a form of CeCu₃Al₂, in space group Cmmm. That structure has a formation energy of −0.445 eV per atom and 15.6 Å³ per atom, and is listed with 6 atoms in its primitive cell. On its own mesh of k-points, that structure's gap is zero in r²SCAN.", "No lower state came from starting with parallel or opposed spins."]}, "run_times": {"relaxation_and_ground_state": ["The learned potential PET-MAD, first guess at the structure, which DFT may not use (6 atoms): 14 s on 4 vCPUs (AMD EPYC).", "r²SCAN single point, 11 runs: from 7 s (6 atoms, 441 k-points, light settings) to 38 s (12 atoms, 216 k-points, spin-polarised, light settings) on 4 vCPUs (Intel Xeon), summing to 2.6 min.", "r²SCAN single point (12 atoms, 240 k-points, spin-polarised, light settings): 5 s on 16 vCPUs (AMD EPYC).", "r²SCAN relaxation (6 atoms, 490 k-points, 5 steps): 16 s on 4 vCPUs (Intel Xeon).", "r²SCAN relaxation (6 atoms, 1,300 k-points, 4 steps): 9 s on 16 vCPUs (Intel Xeon).", "r²SCAN single point with band energies (6 atoms, 640 k-points, bands at 213 k-points): 15 s on 4 vCPUs (Intel Xeon).", "Together these used 17 vCPU-minutes."]}}